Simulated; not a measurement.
{"formula": "Rb2Pb(SeO4)2", "space_group": "R-3m", "property": "Seebeck coefficient against doping and temperature", "of": {"carriers": "electrons"}, "method": {"name": "Boltzmann equation at a constant relaxation time, on r²SCAN's bands with spin–orbit coupling", "program": "The DFT code and BoltzTraP2 26.3.1", "known_error": "In our only tests with gaps over 1 eV in r²SCAN, on three oxides and TiCoSb, whose gaps reach 2.2 eV, it fell short of all 14 measured coefficients, typically by a third."}, "notes": ["BoltzTraP2 interpolated the bands from 115 k-points that symmetry leaves distinct, and misses further points near the edges by about 1 meV.", "Each mass is that of one parabolic band with as many electrons and the same conductivity or Seebeck coefficient.", "The values without an axis are for grains of all orientations side by side.", "While one sign of carrier conducts, the coefficient depends on how the relaxation time changes with energy, and not on its length. The second set of values has scattering in proportion to the density of states, which in doped crystals missed measurements by more, nearly always falling short, and sometimes had the wrong sign.", "The highest power factor is sought among the dopings of 10¹⁷ to 10²¹ per cm³ that give the coefficient the carriers' own sign, and leave the Fermi level within 0.5 eV of the gap.", "Doping only moves the Fermi level in the static crystal's bands, which is crude at 10²¹ per cm³. Phonon drag and polarons are left out, and whether the crystal can be so doped or so heated isn't calculated.", "The remaining notes are on the crystal's structure and ground state.", "The gap in r²SCAN is typically 20 to 30% too narrow, by our tests.", "With spin–orbit coupling a gap in r²SCAN is usually too narrow, so it needn't be nearer the real one than the gap without."], "values": {"net_doping_per_cm3": [1e+18, 1e+19, 1e+20, 1e+21], "seebeck_coefficient_microvolt_per_K": {"300 K": [-502, -306, -132, -39], "600 K": [-602, -405, -216, -77], "900 K": [-666, -468, -275, -106]}, "seebeck_coefficient_with_scattering_by_density_of_states_microvolt_per_K": {"300 K": [-439, -245, -77, 41], "600 K": [-532, -335, -146, 12], "900 K": [-594, -396, -201, -23]}, "seebeck_coefficient_by_axis_microvolt_per_K": {"a": {"300 K": [-504, -308, -134, -32], "600 K": [-602, -405, -215, -69], "900 K": [-664, -466, -271, -99]}, "c": {"300 K": [-479, -282, -97, -181], "600 K": [-596, -400, -222, -175], "900 K": [-705, -508, -320, -175]}}, "conductivity_over_relaxation_time_1e18_per_ohm_m_s": {"300 K": [0.031, 0.3, 2.8, 14], "600 K": [0.022, 0.22, 2.1, 11], "900 K": [0.015, 0.15, 1.4, 9.0]}, "conductivity_over_relaxation_time_by_axis_1e18_per_ohm_m_s": {"a": {"300 K": [0.042, 0.42, 3.9, 19], "600 K": [0.032, 0.31, 2.9, 16], "900 K": [0.021, 0.21, 1.9, 12]}, "c": {"300 K": [0.007, 0.069, 0.54, 1.9], "600 K": [0.0043, 0.042, 0.37, 2.5], "900 K": [0.0031, 0.031, 0.29, 2.4]}}, "fermi_level_above_the_conduction_band_bottom_eV": {"300 K": [-0.09, -0.02, 0.06, 0.23], "600 K": [-0.24, -0.12, 0.01, 0.19], "900 K": [-0.43, -0.25, -0.07, 0.15]}, "conductivity_mass_in_electron_masses": {"300 K": [0.92, 0.93, 1.0, 2.1], "600 K": [1.3, 1.3, 1.4, 2.5], "900 K": [1.9, 1.9, 2.0, 3.1]}, "seebeck_mass_in_electron_masses": {"300 K": [1.1, 1.1, 1.1, 1.3], "600 K": [1.2, 1.2, 1.2, 1.3], "900 K": [1.3, 1.3, 1.3, 1.3]}, "highest_power_factor_over_relaxation_time_1e10_W_per_m_K2_s": {"300 K": 4.9, "600 K": 10, "900 K": 13}, "doping_at_that_power_factor_per_cm3": {"300 K": 8e+19, "600 K": 2e+20, "900 K": 3e+20}, "seebeck_coefficient_at_that_power_factor_microvolt_per_K": {"300 K": -147, "600 K": -166, "900 K": -179}, "gap_of_these_bands_eV": 3.92}, "structure": {"cell": {"a": 5.783, "c": 21.987}, "sites": [["Rb", "6c", 0, 0, 0.1988], ["Pb", "3a", 0, 0, 0], ["Se", "6c", 0, 0, 0.3975], ["O", "6c", 0, 0, 0.3232], ["O", "18h", 0.1556, 0.8444, 0.5771]], "relaxed_in": "r²SCAN", "starting_structure": "a calculated one from the Materials Cloud three-dimensional crystals database, as copied in the data set Massive Atomic Diversity"}, "ground_state": {"method": "r²SCAN", "program": "dft", "energy_above_hull_meV_per_atom": 0, "magnetic_order": "none"}, "notes_on_the_results": {"notes": ["The bands have a gap of 3.92 eV, against a gap of 4.29 eV without spin–orbit coupling.", "Within 0.3 eV of their bottom, the conduction bands have minima at the zone-boundary point k = (0, 0, 1.5) (one valley) and at the zone-boundary point k = (0.5, 0, 0.5) (3 valleys, 0.24 eV higher). Here k is in the reciprocal axes of the conventional cell. Valleys with a barrier of under 15 meV between them count as one."]}, "run_times": {"this_property": ["r²SCAN+SOC single point with band energies, 2 runs (13 atoms, 50 k-points): 11 s (bands at 28 k-points) and 38 s (bands at 124 k-points) on 16 vCPUs (Intel Xeon).", "r²SCAN+SOC single point with band energies (13 atoms, 50 k-points, bands at 3 k-points): 20 s on 4 vCPUs (Intel Xeon).", "BoltzTraP2, band interpolation and Boltzmann transport (13 atoms, 10 bands, 115 irreducible k-points): 5 s on 4 vCPUs (AMD EPYC).", "BoltzTraP2, band interpolation and search for valleys (13 atoms, 10 bands, 115 irreducible k-points): 2 s on 4 vCPUs (Intel Xeon).", "Together these used 15 vCPU-minutes."]}}